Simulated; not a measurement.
{"formula": "W2MoTe2Se4", "space_group": "P3m1", "property": "refractive index and optical absorption", "method": {"name": "r²SCAN+rVV10 by independent particles, moved to HSE06's gap, without excitons, local fields, phonons or spin–orbit coupling", "program": "dft", "known_error": "In our tests on 54 crystals with direct gaps over 1.2 eV, it missed the refractive index measured below the gap by 3% on average, while Abbe numbers were about a quarter too high, and absorption near the edge was often only half the measured."}, "notes": ["Local fields would lower the index and the absorption most for light polarised perpendicular to its layers. In our tests on four layered semiconductors, that index less the one within the layers was 0.2 to 0.6 too high, so a large birefringence may be half the real one, and a small one many times too small or of the wrong sign. If p, d or f levels of W and Te form a band edge, spin–orbit coupling mixes them, which can brighten a weak or forbidden transition, though not one that parity forbids, and can shrink the spread between polarisations.", "The remaining notes are on the crystal's structure and ground state.", "The ground state's two gaps alone don't show whether spin–orbit coupling has inverted the bands.", "Without spin–orbit coupling, a narrow gap in r²SCAN+rVV10 of a compound of Sb, Te, Hg or Tl can be too wide as well as too narrow.", "With spin–orbit coupling a gap in r²SCAN+rVV10 is usually too narrow, unless the bands are inverted, so it needn't be nearer the real one than the gap without."], "caution": "Some of these results are doubtful; see the notes after them.", "structure": {"cell": {"a": 3.376, "c": 20.868}, "sites": [["W", "1a", 0, 0, 0], ["W", "1b", "1/3", "2/3", 0.33], ["Mo", "1a", 0, 0, 0.6589], ["Te", "1a", 0, 0, 0.2406], ["Te", "1a", 0, 0, 0.4194], ["Se", "1b", "1/3", "2/3", 0.0786], ["Se", "1b", "1/3", "2/3", 0.5805], ["Se", "1b", "1/3", "2/3", 0.7371], ["Se", "1b", "1/3", "2/3", 0.9215]], "relaxed_in": "r²SCAN+rVV10", "starting_structure": "a calculated one from the Alexandria database"}, "values": {"refractive_index_at_long_wavelengths": 3.63, "electronic_permittivity": 13.2, "refractive_index_at_589_nm": 4.33, "refractive_index_at_589_nm_by_polarisation": {"across c": 4.7, "along c": 3.51}, "birefringence_at_long_wavelengths": 0.78, "birefringence_at_589_nm": 1.187, "abbe_number": null, "onset_of_direct_absorption_at_1_per_μm_eV": 1.51, "onset_above_band_gap_eV": 0.7, "onset_of_direct_absorption_at_10_per_μm_eV": 1.7, "direct_absorption_at_589_nm_per_μm": 17, "efficiency_of_an_ideal_solar_cell_0.5_μm_thick_by_direct_absorption_percent": 14.7}, "ground_state": {"method": "r²SCAN+rVV10", "program": "dft", "energy_above_hull_meV_per_atom": 66, "magnetic_order": "none"}, "notes_on_the_results": {"notes": ["Every transition is moved up by 0.26 eV, which makes the least direct gap 0.81 eV, as in HSE06. That is also its band gap.", "The transition across r²SCAN+rVV10's least direct gap, at H, is forbidden or nearly so: its Kane energy 2|p|²/m is under 0.01 eV. The first transition at that point whose mean Kane energy is 1 eV or more lies 0.82 eV higher.", "Direct absorption that is under 1 per μm, but can still matter in a thick piece, begins at the least direct gap of 0.81 eV.", "Some polarisation reaches 1 per μm at 1.51 eV, and at 1.88 eV all of them do, a spread of 0.38 eV. By axis, it is first reached at 1.51 eV across c and 1.88 eV along c.", "Up to 8 eV, the mean ε₂, smoothed by 0.1 eV, has peaks of 16 at 3.0 eV and 15 at 4.8 eV.", "Light of 589 nm lies above the direct gap, so the index there is the real part of a complex one, which we haven't tested and which can change fast with the wavelength. The mean index rises by 0.2571 from 656 to 486 nm, for an Abbe number of 12.9, which doesn't count, since the crystal absorbs at or near those wavelengths.", "Sunlight (AM1.5G) offers 53.6 mA/cm² above the band gap of 0.81 eV, of which a film 500 nm thick on a mirror, with no reflection at its front, absorbs 31.0. With only the radiative loss of a perfect absorber with that gap, a film's efficiency would be 14.7%.", "Spin–orbit coupling, which is left out, narrows the least direct gap by 0.30 eV, and may move the onsets by as much. A solar cell's efficiency could be far from this one.", "The onsets share the error of HSE06's gap. In our tests on 27 semiconductors to which it gave under 1 eV, HSE06 missed the measured gap by 0.2 eV on average.", "The remaining notes are on the crystal's structure and ground state.", "Another structure of this formula, one from the Materials Project in space group P-6m2, lies 26 meV per atom below the crystal."]}, "run_times": {"this_property": ["HSE06 single point with band energies (9 atoms, 144 k-points, bands at 6 k-points): 1.8 min on 16 vCPUs (Intel Xeon).", "HSE06 single point (9 atoms, 144 k-points): 26 s on 16 vCPUs (AMD EPYC).", "r²SCAN+rVV10 single point with independent-particle optics (9 atoms, 225 k-points, 123 bands, k·p interpolation between the k-points): 88 s on 4 vCPUs (Intel Xeon).", "r²SCAN+rVV10 single point with independent-particle optics (9 atoms, 225 k-points, 1 k-point for the optics, 29 empty bands): 79 s on 4 vCPUs (Intel Xeon).", "Together these used 46 vCPU-minutes."]}}